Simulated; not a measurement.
{"property": "capture of carriers at a defect's level", "host": "monoclinic HfO₂", "formula": "HfO2", "space_group": "P2_1/c", "defect": "Nb on a site of Hf next to an interstitial O", "symbol": "Nb_Hf–O_i", "level": "(-2/-3)", "method": "Every value is calculated by DFT, and not measured, in our plane-wave PAW DFT code. Each is under its method's name: the screened hybrid HSE06; DD-r²SCAN, which is r²SCAN with a share of 1/ε∞ = 0.22 of unscreened exact exchange; the middle-range hybrid HISS; or plain r²SCAN, whose gap is too narrow. The cell has 144 sites, on r²SCAN's lattice, with one mean-value k-point and smooth cutoffs centred on 510 eV (HSE06 and HISS) and 540 eV (DD-r²SCAN and r²SCAN). Each charge's start came from a search of many sites, shapes and spins in r²SCAN and HSE06, on an earlier build, or from further HSE06 relaxations that bettered it. HSE06 relaxed those starts. To find two states that a downhill path joins, one charge's structure is then given the other charge and relaxed. Each method relaxed both states at those spins, and followed each along the line through the minima, with closed shells kept unpolarised. Lower electronic states were searched for at both minima's structures, and not at the other points. The points take a looser SCF tolerance than the default, which moved a test's energy by under 0.2 meV. Where the carrier leaves its orbital on the defect, the difference of the two curves is extended as a straight line. Levels have Kumagai and Oba's correction (Phys. Rev. B 89, 195205), and count from that method's own band edges. The ions beyond the cell are added, as a second vibration that a point charge displaces, to the relaxation energies, Huang–Rhys factors, light, barriers and cross-sections. Cross-sections follow Alkauskas, Yan and Van de Walle (Phys. Rev. B 90, 075202), on each method's anharmonic curves. All take HSE06's electron–phonon coupling with the bands within 26 meV of the edge, uncorrected for the cell's charge, and a point charge's Sommerfeld factor at HSE06's harmonic mean mass. That analysis is by our own code. There is no spin–orbit coupling, dispersion term, vibrational entropy or narrowing of the gap by vibrations.", "lab_check": {"result": "This kind missed most of the marks that were set before it was compared with measurements. Only its levels passed. The figures are HSE06's, mostly for Si, Ge and GaN, and no gate oxide or silicon nitride was checked.", "levels": "Passed in HSE06 and DD-r²SCAN, and missed in the other two. 55 of 57 were found, and missed by 0.13 eV on average (10% of the gap), and by up to 0.67. DD-r²SCAN's missed by 0.13, HISS's by 0.18 and r²SCAN's by 0.28. Differences within a host missed by 0.14 eV, which is 90% of their mean size, though those over 0.2 eV had the right sign in 93% of pairs. The only three in oxides (Ga₂O₃ and ZnO) were all about 0.4 eV too shallow (34 to 71% of their depth). HSE06's gaps of GaN and AlN are 8% too narrow, and the other hybrids' 5 to 16% too wide. Oxides' gaps may be further off.", "relaxation_energies": "Missed. 20 were too large by 0.17 eV on average (53% of the measured mean), as an offset and not a factor, and the other hybrids' were larger still. In GaN about 0.07 eV of that comes from how the measured ones are defined. Changes within a host were good to 28%, and those over 0.1 eV had the right sign in 96% of pairs. Ten phonon energies were 37% too low, largely as they leave out the ions beyond the cell.", "light": "Missed. All 16 energies were too low, by 0.45 eV on average (17%; DD-r²SCAN's missed by 12% and HISS's by 11%) and by up to 1.3 in ZnO, though changes over 0.2 eV within a host all had the right sign. Ten widths in GaN were within 11% on average, but their order was unreliable.", "cross_sections": "Missed badly. 30 of 44 got a value. The 16 that release under three times their relaxation energy were off by a median factor of 10, and by up to 10⁵. The other 14 were off by a median factor of about 6,000, and by up to 10¹⁰ or more, nearly all too low, as were all 7 at attractive centres.", "barriers": "Missed. The cross-sections' own had a value for only 11, which missed by 0.02 eV on average, or as much as their size. Of the 16 classical barriers on the curves, 8 were under 0.1 eV, and the rest were 0.12 to 2.3 eV. So a high barrier or a small cross-section here doesn't show that the real capture is slow."}, "known_error": "A random sample, of 69 levels of 25 defects, was repeated in HSE06 in a cell about twice as large, at one k-point. In gaps over 2 eV the levels moved by 0.3% of the gap on average, the relaxation energies by 1.5% of their mean and the barriers by 5% of theirs. In narrower gaps those were 1.3%, 7% and 27%, the last mostly in a few cases. Cross-sections typically moved under twofold, but at worst by over 10⁵ (in Ge). By the later, fuller set of those repeats, about one in nine distances between the minima, and one in seven Huang–Rhys factors, moved by 10% or more. Searching 26 crossings in all coordinates changed their barriers by about 20% of their mean, and lowered 5 by over 0.1 eV. In a small cell, VASP's HSE06 repeated 172 sums of the two relaxation energies to 0.3% of their mean in the wider gaps, and to 0.5% in the narrower. In one more it ended in another electronic state, and was 55% higher. A barrier that rests on an extended curve is rough. Searching 61 defects again, with three times the random moves, found a lower state at 7 of their 183 stable charges (4%).", "definitions": "Q is the mass-weighted distance along the straight line from the higher charge's minimum (x = 0) to the lower's (x = 1). A charge's relaxation energy is its energy at the other's structure above its own minimum. Its phonon energy is from the cell's curvature along Q about that minimum, and its Huang–Rhys factor counts the phonons in its relaxation. A barrier on the curves is the least classical energy at which the two states meet, with the carrier at its band's edge. Tunnelling or a crossing off the line can make a real activation energy far lower, and a repulsive centre's field adds to it. Marcus's is (released − λ)²/4λ, for the mean relaxation energy λ, where the two are within twofold. A capture is inverted if it releases more than the final charge's relaxation energy. Light's energies are vertical ones, between the level and that band's edge. They're given where they lie in the gap and both charges keep the carrier on the defect, and don't show that it glows. A width is at half height, for a Gaussian. It takes one vibration along the line for all those in the cell, and so is narrower than they would give wherever soft and stiff ones both take part. A cross-section is for direct capture by many phonons alone, into one final structure, and is the coefficient over √(3kT/m), with the density-of-states mass. It leaves out capture through excited or hydrogen-like states, other vibrations, Auger capture and light, so a real one can be far larger. The carrier is taken to be in its band, though many oxides trap holes by themselves. A host's atom between the sites, with an empty site beside it, has sometimes just swung aside by about 1 Å, with its bonds whole. A small v is a vacancy.", "notes_with_values_in_HSE06_unless_they_name_another_method": ["In this host HSE06 traps a hole with no defect, about 0.11 eV from its band's edge. So a defect binds one only by as much as its level is deeper than that.", "Some of these results are doubtful; see the notes after them."], "band_gap_eV": {"HSE06": 5.72, "DD-r²SCAN": 6.58, "HISS": 6.58, "r²SCAN": 4.59}, "level_above_valence_band_eV": {"HSE06": 4.81, "DD-r²SCAN": 5.15, "HISS": 5.33, "r²SCAN": 4.03}, "distance_between_the_minima_u½Å": {"HSE06": 1.86, "DD-r²SCAN": 1.85, "HISS": 1.83, "r²SCAN": 1.8}, "longest_move_of_an_atom_Å": {"HSE06": 0.12, "DD-r²SCAN": 0.12, "HISS": 0.12, "r²SCAN": 0.12}, "part_of_each_relaxation_energy_from_ions_beyond_the_cell_eV": 0.28, "states": [{"charge": -2, "net_spin_μB": 1, "structure_in_HSE06": "One O lies between the sites, with 3 Hf at 2.05 to 2.17 Å and 5 O at 2.36 to 2.60 Å. One Nb lies on a 7-fold site of Hf, with 7 O at 1.96 to 2.37 Å. Those two atoms are 3.28 Å apart. Of the host's other atoms, these have drawn together: Hf–O from 3.73 to 2.73 Å.", "relaxation_energy_eV": {"HSE06": 0.91, "DD-r²SCAN": 0.96, "HISS": 1.0, "r²SCAN": 0.83}, "phonon_energy_meV": {"HSE06": 40, "DD-r²SCAN": 42, "HISS": 44, "r²SCAN": 39}, "Huang_Rhys_factor": {"HSE06": 19.0, "DD-r²SCAN": 20.0, "HISS": 20.0, "r²SCAN": 18.0}}, {"charge": -3, "net_spin_μB": 2, "structure_in_HSE06": "One O lies between the sites, with 3 Hf at 2.05 to 2.18 Å and 5 O at 2.38 to 2.58 Å. One O lies between the sites, with 3 Hf at 2.07 to 2.64 Å, 1 Nb at 2.20 Å and 5 O at 2.38 to 2.67 Å. One Nb lies on a 7-fold site of Hf, with 7 O at 2.06 to 2.35 Å. A 3-fold site of O is empty, 1.43 Å from the O, 1.01 Å from the O and 2.20 Å from the Nb.", "relaxation_energy_eV": {"HSE06": 0.91, "DD-r²SCAN": 0.97, "HISS": 1.01, "r²SCAN": 0.79}, "phonon_energy_meV": {"HSE06": 39, "DD-r²SCAN": 40, "HISS": 42, "r²SCAN": 37}, "Huang_Rhys_factor": {"HSE06": 20.0, "DD-r²SCAN": 20.0, "HISS": 21.0, "r²SCAN": 17.0}}], "electron_capture": {"reaction": "Nb_Hf–O_i(-2) + e⁻ → Nb_Hf–O_i(-3)", "centre": "repulsive", "energy_released_eV": {"HSE06": 0.91, "DD-r²SCAN": 1.43, "HISS": 1.24, "r²SCAN": 0.56}, "barrier_on_the_curves_eV": {"HSE06": 0.0, "DD-r²SCAN": 0.06, "HISS": 0.01, "r²SCAN": 0.02}, "Marcus's_barrier_eV": {"HSE06": 0.0, "DD-r²SCAN": 0.06, "HISS": 0.01, "r²SCAN": 0.02}, "emitted_light_eV": {"DD-r²SCAN": 0.46, "HISS": 0.23}, "absorbed_light_that_frees_the_carrier_eV": {"HSE06": 1.82, "DD-r²SCAN": 2.39, "HISS": 2.24, "r²SCAN": 1.38}, "direct_multiphonon_cross_section_at_300_K_cm²": {"HSE06": 1.5e-18, "DD-r²SCAN": 4.3e-19, "HISS": 1.1e-18, "r²SCAN": 7.7e-19}, "its_range_among_the_hybrids_in_decades": 0.5, "in_HSE06": {"coupling_eV_per_u½Å": 0.031, "coupling_taken_at": "Nb_Hf–O_i(-3)", "Sommerfeld_factor_at_300_K": 0.00016, "coefficient_at_300_K_cm³_per_s": 1.4e-11, "cross_section_cm²": {"150 K": 1.2e-19, "450 K": 4.6e-18}, "its_activation_energy_near_300_K_eV": 0.08}}, "hole_capture": {"reaction": "Nb_Hf–O_i(-3) + h⁺ → Nb_Hf–O_i(-2)", "centre": "attractive", "energy_released_eV": {"HSE06": 4.81, "DD-r²SCAN": 5.15, "HISS": 5.33, "r²SCAN": 4.03}, "barrier_rests_on_an_extended_curve_in": "HSE06, DD-r²SCAN, HISS and r²SCAN", "barrier_on_the_curves_eV": {"HSE06": "over 2.5", "DD-r²SCAN": "over 2.5", "HISS": "over 2.5", "r²SCAN": "over 2.5"}, "Marcus's_barrier_eV": {"HSE06": "over 2.5", "DD-r²SCAN": "over 2.5", "HISS": "over 2.5", "r²SCAN": "over 2.5"}, "emitted_light_eV": {"HSE06": 3.9, "DD-r²SCAN": 4.19, "HISS": 4.33, "r²SCAN": 3.2}, "its_width_at_0_K_eV": {"HSE06": 0.51, "DD-r²SCAN": 0.52, "HISS": 0.54, "r²SCAN": 0.49}, "absorbed_light_that_frees_the_carrier_eV": {"HSE06": 5.71, "DD-r²SCAN": 6.12, "HISS": 6.35}, "doubts_on_the_cross_section": "In HSE06 the capture releases over three times its relaxation energy, where one vibration gives far too little, and other routes usually take over. An attractive centre often captures much faster through its hydrogen-like states.", "direct_multiphonon_cross_section_at_300_K_cm²": {"HSE06": "under 1e-24", "DD-r²SCAN": "under 1e-24", "HISS": "under 1e-24", "r²SCAN": "under 1e-24"}, "in_HSE06": {"coupling_eV_per_u½Å": 0.0044, "coupling_taken_at": "Nb_Hf–O_i(-2)", "Sommerfeld_factor_at_300_K": 45.0}}, "agreement_between_methods": {"the_level_lies": {"in the gap's upper half": "HSE06, DD-r²SCAN, HISS and r²SCAN"}, "the_lower_barrier_on_the_curves_is": {"the electron's": "HSE06, DD-r²SCAN, HISS and r²SCAN"}, "the_electron's_capture_is": {"inverted": "HSE06, DD-r²SCAN and HISS", "not inverted": "r²SCAN"}, "the_hole's_capture_is": {"inverted": "HSE06, DD-r²SCAN, HISS and r²SCAN"}, "range_of_λ_among_the_hybrids_as_percent_of_its_mean": 10}, "atoms_in_HSE06": {"orbital_that_takes_the_carrier": "By Löwdin's projections at x = 0.5 and one k-point, which can make like atoms differ, it has 74% on Nb1 (mostly d), and 1% on the half of the atoms that is furthest from the defect.", "bonds_and_near_distances_that_change_most_Å_from_-2_to_-3": ["O2–Nb1 1.957 → 2.065", "O5–Nb1 2.095 → 2.199", "Hf4–O5 2.728 → 2.638", "Hf1–O11 2.492 → 2.579", "O4–Nb1 2.093 → 2.179", "O3–Nb1 1.989 → 2.064"], "columns": "atom | place at x = 0, in Å from the defect's middle | move to x = 1, in Å | moments at x = 0 and 1, in μB | Bader charges likewise", "nearest_atoms": ["O1 | -0.14 -0.02 -1.64 | 0.03 0.00 0.02 | 0.01 0.01 | -1.34 -1.34", "Nb1 | 0.14 0.02 1.64 | 0.06 0.03 0.01 | 0.77 1.48 | 2.54 2.10", "O2 | -1.38 1.19 1.22 | -0.09 -0.01 -0.02 | 0.00 0.03 | -1.32 -1.34", "O3 | -1.08 -1.22 2.60 | -0.02 0.01 0.03 | 0.03 0.04 | -1.30 -1.32", "Hf1 | -1.92 0.38 -0.69 | 0.03 -0.03 0.03 | 0.01 0.03 | 2.75 2.73", "O4 | 1.70 -0.94 0.62 | 0.08 -0.04 -0.08 | 0.02 0.04 | -1.38 -1.41", "O5 | -0.88 -1.20 0.27 | -0.03 -0.06 -0.01 | 0.02 0.03 | -1.31 -1.33", "Hf2 | 0.50 -1.95 -1.09 | 0.00 -0.01 0.01 | 0.01 0.01 | 2.74 2.74", "Hf3 | 0.92 0.09 -3.53 | 0.01 -0.01 0.00 | 0.00 0.00 | 2.76 2.76", "O6 | 0.84 1.56 3.00 | 0.02 0.04 0.05 | 0.03 0.04 | -1.40 -1.41", "O7 | 1.35 -0.96 3.21 | 0.04 -0.02 0.04 | 0.02 0.04 | -1.39 -1.40", "O8 | 1.27 1.67 0.37 | 0.02 0.02 -0.01 | 0.01 0.03 | -1.39 -1.40", "O9 | 0.04 -1.75 -3.26 | -0.01 0.01 0.00 | 0.00 0.00 | -1.35 -1.35", "O10 | -1.21 2.24 -1.26 | 0.01 -0.01 -0.01 | 0.00 0.00 | -1.35 -1.35", "Hf4 | -2.63 -2.42 1.98 | 0.05 0.04 -0.01 | 0.01 0.02 | 2.78 2.77", "O11 | -3.77 1.65 0.38 | -0.08 0.01 0.00 | 0.00 0.00 | -1.42 -1.41"]}, "curves_in_HSE06": {"columns": "x | Q in u½Å | the cell's energy in eV above its own minimum, of Nb_Hf–O_i(-2) | of Nb_Hf–O_i(-3). Brackets mark a point that the curve leaves out, as one charge's electrons are changing their state there or before it, and a dash one that wasn't obtained.", "points": ["-1.88 | -3.49 | 2.603 | –", "-1.40 | -2.59 | 1.408 | –", "-0.93 | -1.73 | 0.609 | (1.958)", "-0.46 | -0.86 | 0.147 | 1.319", "0.00 | 0.00 | 0.000 | 0.624", "0.25 | 0.46 | 0.041 | 0.351", "0.50 | 0.93 | 0.162 | 0.155", "0.75 | 1.39 | 0.359 | 0.039", "1.00 | 1.86 | 0.627 | 0.000", "1.48 | 2.74 | 1.324 | 0.137", "2.00 | 3.71 | 2.359 | 0.594", "2.54 | 4.72 | 3.720 | 1.392", "3.12 | 5.80 | (5.476) | 2.591"]}, "host_crystal": {"primitive_cell_Å": ["5.1136 0.0000 -0.0068", "0.0000 5.1816 0.0000", "-0.8647 0.0000 5.2237"], "supercell_matrix": [[-1, 2, -1], [1, 2, 1], [2, -1, -1]], "nearest_image_Å": 12.4, "means_over_directions_in_r²SCAN": {"optical_permittivity": 4.55, "static_permittivity": 17.6, "mean_longitudinal_optical_phonon_meV": 83}, "masses_of_one_band_and_valley_in_HSE06": {"electron": {"density_of_states": 1.6, "harmonic_mean": 1.3}, "hole": {"density_of_states": 3.1, "harmonic_mean": 2.7}}}, "notes_on_the_results": {"notes_with_values_in_HSE06_unless_they_name_another_method": ["In Nb_Hf–O_i(-2) the parts have moved apart.", "In the search for starts this pair at -3 lay above its separated parts at every Fermi level, so there it isn't bound, and would last only while they can't move."]}, "run_times": ["HSE06 relaxation and search for lower electronic states in our DFT code, 3 runs (145 atoms): 38 to 46 s each on one H100.", "HSE06 in our DFT code: both charges' relaxations, the points of both curves, and the searches for lower electronic states (145 atoms): 385 s on one H100.", "HSE06 relaxation of the perfect supercell, and band edges in the primitive cell, in our DFT code (144 atoms): 19 s on one H200.", "HSE06 electron–phonon couplings with the band edges in our DFT code (145 atoms): 230 s on one H100.", "DD-r²SCAN in our DFT code: both charges' relaxations, the points of both curves, and the searches for lower electronic states (145 atoms): 390 s on one H100.", "DD-r²SCAN relaxation of the perfect supercell, and band edges in the primitive cell, in our DFT code (144 atoms): 17 s on one H200.", "HISS in our DFT code: both charges' relaxations, the points of both curves, and the searches for lower electronic states (145 atoms): 391 s on one H100.", "HISS relaxation of the perfect supercell, and band edges in the primitive cell, in our DFT code (144 atoms): 49 s on one H200.", "r²SCAN in our DFT code: both charges' relaxations, the points of both curves, and the searches for lower electronic states (145 atoms): 1,816 s on 32 vCPUs (AMD EPYC 9755).", "r²SCAN relaxation of the perfect supercell, and band edges in the primitive cell, in our DFT code (144 atoms): 20 s on 32 vCPUs (AMD EPYC)."]}